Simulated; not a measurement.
{"material": "amorphous Sm₀.₇Mg₀.₃O₁.₃₅ on GaN", "family": "amorphous insulators on GaN and silicon carbide", "design": {"channel": "GaN", "host": "Sm", "guest": "Mg", "share": 0.3, "nitrogen": 0}, "what": "one periodic stack of amorphous Sm₀.₇Mg₀.₃O₁.₃₅ and GaN(0001), with two interfaces", "formula": "Ga120Mg14Sm32H18N120O71", "method": "Quenched from the melt with the learned potential PET-MAD, and partly relaxed in r²SCAN (our DFT code) with the channel's inner planes held. The barriers use this stack's line-up, HSE06 edges for the channel, and dielectric-dependent PBE0 edges for the vibrating glass. The channel is two mirrored halves, whose backs are capped with hydrogen and face each other across a gap.", "check_against_measurements": {"summary": "Barriers for holes were compared with 18 photoemission values from three groups, mostly of simple oxides on GaN. A change of insulator within one group's values was 0.63 eV off, against 1.03 eV for predicting no change, but among the metal oxides alone it was hardly better than predicting no change. Barriers for electrons failed the same check (1.6 eV off, no better than no change), and oxynitrides, the interface's own dipole and the other properties are unchecked.", "properties": {"barrier for holes": {"bar": "missed, with an error in a change of 0.63 eV, where 0.5 was allowed and predicting no change gives 1.03", "least_change_taken_as_resolved": "0.65 eV"}}, "failed": {"barrier for electrons": "an error in a change of 1.63 eV, against a bar of 0.50 and 1.60 for predicting no change"}}, "known_limit": "Against 12 measured cases on GaN and SiC, ten of this method's conduction edges were within about 0.8 eV, as often high as low. MgO's was about 3 eV too low, and that of an oxide of Al and Ti 1.5 eV too high. So a change in the barrier for electrons between insulators was no better than predicting none. Where our DFT code holds a lanthanide's 4f shell in the core, it uses pslibrary's PAW files with an added f projector. That projector was set by agreement with VASP, so a repeat in VASP isn't wholly independent.", "caveats": ["The learned potential treated Sm as Y. DFT has Sm with its 4f shell in the core, so the edges leave out any 4f levels.", "By our own rule, a cell is partly crystallised if its cations' strongest Bragg peak is over half a perfect crystal's. Glassy ones have 0.15 to 0.4 of it, and some lie between.", "The hybrid's gaps of these glasses can miss those of real films by about 2 eV either way. Silica's is 9.9 eV against a measured 8.9 (Afanas'ev and Stesmans, 2000), and MgO's barriers on GaN are 2.3 eV for holes and 0.1 for electrons, against a measured 1.2 and 2.8 (Supardan and colleagues, 2019)."], "quench_ps": 13.8, "partly_crystallised": false, "strongest_bragg_peak_of_the_cations": 0.271, "barriers_ev": {"electrons": 0.893, "holes": 1.274}, "r2scan_gap_at_one_k_point_ev": 2.384, "largest_force_left_ev_angstrom": 0.271, "structure_from_learned_potential": {"lattice_angstrom": [[9.567, 5.524, 0.0], [-9.567, 5.524, 0.0], [0.0, 0.0, 47.24]], "sites_fractional": [["Ga", 0.9949, 0.4999, 0.5931], ["Ga", 0.1663, 0.8348, 0.5948], ["Ga", 0.9987, 0.9995, 0.5952], ["Ga", 0.167, 0.3405, 0.5959], ["Ga", 0.3303, 0.6695, 0.5932], ["Ga", 0.3305, 0.1678, 0.5862], ["Ga", 0.4968, 0.5045, 0.5945], ["Ga", 0.6647, 0.8376, 0.5944], ["Ga", 0.5041, 0.0097, 0.5944], ["Ga", 0.6662, 0.3374, 0.5956], ["Ga", 0.8353, 0.6697, 0.5963], ["Ga", 0.8357, 0.1718, 0.5934], ["N", 0.1636, 0.6683, 0.5798], ["N", 0.3334, 0.002, 0.5801], ["N", 0.1639, 0.1701, 0.581], ["N", 0.3328, 0.5037, 0.58], ["N", 0.4984, 0.8388, 0.5806], ["N", 0.4984, 0.3367, 0.5807], ["N", 0.6666, 0.6697, 0.5815], ["N", 0.8334, 0.0021, 0.5806], ["N", 0.6691, 0.1736, 0.5801], ["N", 0.8286, 0.5022, 0.5803], ["N", 0.0005, 0.8352, 0.5807], ["N", 0.0017, 0.3362, 0.5797], ["Ga", 0.1661, 0.6665, 0.539], ["Ga", 0.3332, 0.9978, 0.5383], ["Ga", 0.1637, 0.1671, 0.5386], ["Ga", 0.333, 0.5002, 0.5392], ["Ga", 0.5001, 0.8338, 0.5393], ["Ga", 0.5024, 0.3359, 0.5385], ["Ga", 0.6675, 0.6675, 0.5398], ["Ga", 0.8331, 0.0001, 0.5393], ["Ga", 0.6673, 0.1679, 0.5392], ["Ga", 0.8328, 0.5007, 0.5394], ["Ga", 0.9996, 0.8329, 0.5396], ["Ga", 0.0003, 0.3338, 0.539], ["N", 0.0, 0.5, 0.5254], ["N", 0.1667, 0.8333, 0.5254], ["N", 0.0, 0.0, 0.5254], ["N", 0.1667, 0.3333, 0.5254], ["N", 0.3333, 0.6667, 0.5254], ["N", 0.3333, 0.1667, 0.5254], ["N", 0.5, 0.5, 0.5254], ["N", 0.6667, 0.8333, 0.5254], ["N", 0.5, 0.0, 0.5254], ["N", 0.6667, 0.3333, 0.5254], ["N", 0.8333, 0.6667, 0.5254], ["N", 0.8333, 0.1667, 0.5254], ["Ga", 0.0, 0.5, 0.484], ["Ga", 0.1667, 0.8333, 0.484], ["Ga", 0.0, 0.0, 0.484], ["Ga", 0.1667, 0.3333, 0.484], ["Ga", 0.3333, 0.6667, 0.484], ["Ga", 0.3333, 0.1667, 0.484], ["Ga", 0.5, 0.5, 0.484], ["Ga", 0.6667, 0.8333, 0.484], ["Ga", 0.5, 0.0, 0.484], ["Ga", 0.6667, 0.3333, 0.484], ["Ga", 0.8333, 0.6667, 0.484], ["Ga", 0.8333, 0.1667, 0.484], ["N", 0.1667, 0.6667, 0.4704], ["N", 0.3333, 1.0, 0.4704], ["N", 0.1667, 0.1667, 0.4704], ["N", 0.3333, 0.5, 0.4704], ["N", 0.5, 0.8333, 0.4704], ["N", 0.5, 0.3333, 0.4704], ["N", 0.6667, 0.6667, 0.4704], ["N", 0.8333, 1.0, 0.4704], ["N", 0.6667, 0.1667, 0.4704], ["N", 0.8333, 0.5, 0.4704], ["N", 0.0, 0.8333, 0.4704], ["N", 1.0, 0.3333, 0.4704], ["Ga", 0.1667, 0.6667, 0.429], ["Ga", 0.3333, 1.0, 0.429], ["Ga", 0.1667, 0.1667, 0.429], ["Ga", 0.3333, 0.5, 0.429], ["Ga", 0.5, 0.8333, 0.429], ["Ga", 0.5, 0.3333, 0.429], ["Ga", 0.6667, 0.6667, 0.429], ["Ga", 0.8333, 1.0, 0.429], ["Ga", 0.6667, 0.1667, 0.429], ["Ga", 0.8333, 0.5, 0.429], ["Ga", 0.0, 0.8333, 0.429], ["Ga", 1.0, 0.3333, 0.429], ["N", 0.0, 0.5, 0.4155], ["N", 0.1667, 0.8333, 0.4155], ["N", 0.0, 0.0, 0.4155], ["N", 0.1667, 0.3333, 0.4155], ["N", 0.3333, 0.6667, 0.4155], ["N", 0.3333, 0.1667, 0.4155], ["N", 0.5, 0.5, 0.4155], ["N", 0.6667, 0.8333, 0.4155], ["N", 0.5, 0.0, 0.4155], ["N", 0.6667, 0.3333, 0.4155], ["N", 0.8333, 0.6667, 0.4155], ["N", 0.8333, 0.1667, 0.4155], ["Ga", 0.0, 0.5, 0.374], ["Ga", 0.1667, 0.8333, 0.374], ["Ga", 0.0, 0.0, 0.374], ["Ga", 0.1667, 0.3333, 0.374], ["Ga", 0.3333, 0.6667, 0.374], ["Ga", 0.3333, 0.1667, 0.374], ["Ga", 0.5, 0.5, 0.374], ["Ga", 0.6667, 0.8333, 0.374], ["Ga", 0.5, 0.0, 0.374], ["Ga", 0.6667, 0.3333, 0.374], ["Ga", 0.8333, 0.6667, 0.374], ["Ga", 0.8333, 0.1667, 0.374], ["N", 0.1667, 0.6667, 0.3605], ["N", 0.3333, 1.0, 0.3605], ["N", 0.1667, 0.1667, 0.3605], ["N", 0.3333, 0.5, 0.3605], ["N", 0.5, 0.8333, 0.3605], ["N", 0.5, 0.3333, 0.3605], ["N", 0.6667, 0.6667, 0.3605], ["N", 0.8333, 1.0, 0.3605], ["N", 0.6667, 0.1667, 0.3605], ["N", 0.8333, 0.5, 0.3605], ["N", 0.0, 0.8333, 0.3605], ["N", 1.0, 0.3333, 0.3605], ["H", 0.3333, 1.0, 0.3389], ["H", 0.1667, 0.1667, 0.3389], ["H", 0.3333, 0.5, 0.3389], ["H", 0.5, 0.8333, 0.3389], ["H", 0.6667, 0.6667, 0.3389], ["H", 0.6667, 0.1667, 0.3389], ["H", 0.8333, 0.5, 0.3389], ["H", 0.0, 0.8333, 0.3389], ["H", 1.0, 0.3333, 0.3389], ["Ga", 0.0031, 0.504, 0.0002], ["Ga", 0.1713, 0.8336, 0.9978], ["Ga", 0.9977, 0.9942, 0.9997], ["Ga", 0.1719, 0.3346, 0.0011], ["Ga", 0.3359, 0.6636, 0.9975], ["Ga", 0.3389, 0.1646, 0.9984], ["Ga", 0.5037, 0.4955, 0.0019], ["Ga", 0.6659, 0.8312, 0.0025], ["Ga", 0.5029, 0.9965, 0.9984], ["Ga", 0.6706, 0.3277, 0.9986], ["Ga", 0.8318, 0.6619, 0.9984], ["Ga", 0.8417, 0.1655, 0.0025], ["N", 0.1727, 0.669, 0.0126], ["N", 0.3366, 0.9982, 0.0124], ["N", 0.1688, 0.1634, 0.0123], ["N", 0.3378, 0.5007, 0.0137], ["N", 0.497, 0.8301, 0.0136], ["N", 0.5033, 0.3266, 0.0137], ["N", 0.6696, 0.6643, 0.0141], ["N", 0.8359, 0.9963, 0.015], ["N", 0.6691, 0.1618, 0.0131], ["N", 0.8332, 0.4977, 0.0131], ["N", 0.0014, 0.8282, 0.0122], ["N", 0.0069, 0.3385, 0.0144], ["Ga", 0.1682, 0.6676, 0.0542], ["Ga", 0.3338, 0.9996, 0.0541], ["Ga", 0.1672, 0.166, 0.0544], ["Ga", 0.334, 0.5011, 0.0549], ["Ga", 0.4986, 0.8329, 0.0547], ["Ga", 0.5004, 0.3316, 0.0548], ["Ga", 0.6677, 0.6663, 0.0552], ["Ga", 0.834, 0.9996, 0.0557], ["Ga", 0.6662, 0.1659, 0.0546], ["Ga", 0.833, 0.4997, 0.0545], ["Ga", 0.0003, 0.8322, 0.0541], ["Ga", 0.0013, 0.3348, 0.0553], ["N", 0.0, 0.5, 0.0685], ["N", 0.1667, 0.8333, 0.0685], ["N", 0.0, 0.0, 0.0685], ["N", 0.1667, 0.3333, 0.0685], ["N", 0.3333, 0.6667, 0.0685], ["N", 0.3333, 0.1667, 0.0685], ["N", 0.5, 0.5, 0.0685], ["N", 0.6667, 0.8333, 0.0685], ["N", 0.5, 0.0, 0.0685], ["N", 0.6667, 0.3333, 0.0685], ["N", 0.8333, 0.6667, 0.0685], ["N", 0.8333, 0.1667, 0.0685], ["Ga", 0.0, 0.5, 0.11], ["Ga", 0.1667, 0.8333, 0.11], ["Ga", 0.0, 0.0, 0.11], ["Ga", 0.1667, 0.3333, 0.11], ["Ga", 0.3333, 0.6667, 0.11], ["Ga", 0.3333, 0.1667, 0.11], ["Ga", 0.5, 0.5, 0.11], ["Ga", 0.6667, 0.8333, 0.11], ["Ga", 0.5, 0.0, 0.11], ["Ga", 0.6667, 0.3333, 0.11], ["Ga", 0.8333, 0.6667, 0.11], ["Ga", 0.8333, 0.1667, 0.11], ["N", 0.1667, 0.6667, 0.1235], ["N", 0.3333, 1.0, 0.1235], ["N", 0.1667, 0.1667, 0.1235], ["N", 0.3333, 0.5, 0.1235], ["N", 0.5, 0.8333, 0.1235], ["N", 0.5, 0.3333, 0.1235], ["N", 0.6667, 0.6667, 0.1235], ["N", 0.8333, 1.0, 0.1235], ["N", 0.6667, 0.1667, 0.1235], ["N", 0.8333, 0.5, 0.1235], ["N", 0.0, 0.8333, 0.1235], ["N", 1.0, 0.3333, 0.1235], ["Ga", 0.1667, 0.6667, 0.1649], ["Ga", 0.3333, 1.0, 0.1649], ["Ga", 0.1667, 0.1667, 0.1649], ["Ga", 0.3333, 0.5, 0.1649], ["Ga", 0.5, 0.8333, 0.1649], ["Ga", 0.5, 0.3333, 0.1649], ["Ga", 0.6667, 0.6667, 0.1649], ["Ga", 0.8333, 1.0, 0.1649], ["Ga", 0.6667, 0.1667, 0.1649], ["Ga", 0.8333, 0.5, 0.1649], ["Ga", 0.0, 0.8333, 0.1649], ["Ga", 1.0, 0.3333, 0.1649], ["N", 0.0, 0.5, 0.1785], ["N", 0.1667, 0.8333, 0.1785], ["N", 0.0, 0.0, 0.1785], ["N", 0.1667, 0.3333, 0.1785], ["N", 0.3333, 0.6667, 0.1785], ["N", 0.3333, 0.1667, 0.1785], ["N", 0.5, 0.5, 0.1785], ["N", 0.6667, 0.8333, 0.1785], ["N", 0.5, 0.0, 0.1785], ["N", 0.6667, 0.3333, 0.1785], ["N", 0.8333, 0.6667, 0.1785], ["N", 0.8333, 0.1667, 0.1785], ["Ga", 0.0, 0.5, 0.2199], ["Ga", 0.1667, 0.8333, 0.2199], ["Ga", 0.0, 0.0, 0.2199], ["Ga", 0.1667, 0.3333, 0.2199], ["Ga", 0.3333, 0.6667, 0.2199], ["Ga", 0.3333, 0.1667, 0.2199], ["Ga", 0.5, 0.5, 0.2199], ["Ga", 0.6667, 0.8333, 0.2199], ["Ga", 0.5, 0.0, 0.2199], ["Ga", 0.6667, 0.3333, 0.2199], ["Ga", 0.8333, 0.6667, 0.2199], ["Ga", 0.8333, 0.1667, 0.2199], ["N", 0.1667, 0.6667, 0.2335], ["N", 0.3333, 1.0, 0.2335], ["N", 0.1667, 0.1667, 0.2335], ["N", 0.3333, 0.5, 0.2335], ["N", 0.5, 0.8333, 0.2335], ["N", 0.5, 0.3333, 0.2335], ["N", 0.6667, 0.6667, 0.2335], ["N", 0.8333, 1.0, 0.2335], ["N", 0.6667, 0.1667, 0.2335], ["N", 0.8333, 0.5, 0.2335], ["N", 0.0, 0.8333, 0.2335], ["N", 1.0, 0.3333, 0.2335], ["H", 0.3333, 1.0, 0.2551], ["H", 0.1667, 0.1667, 0.2551], ["H", 0.3333, 0.5, 0.2551], ["H", 0.5, 0.8333, 0.2551], ["H", 0.6667, 0.6667, 0.2551], ["H", 0.6667, 0.1667, 0.2551], ["H", 0.8333, 0.5, 0.2551], ["H", 0.0, 0.8333, 0.2551], ["H", 1.0, 0.3333, 0.2551], ["Sm", 0.2323, 0.0851, 0.8257], ["O", 0.3577, 0.6706, 0.8222], ["O", 0.0138, 0.5187, 0.9612], ["O", 0.4833, 0.4974, 0.6336], ["Mg", 0.1229, 0.4411, 0.7566], ["Sm", 0.9065, 0.6518, 0.7959], ["O", 0.66, 0.1113, 0.7416], ["O", 0.3299, 0.1474, 0.9586], ["Sm", 0.142, 0.6907, 0.7142], ["O", 0.1798, 0.8349, 0.6333], ["O", 0.8769, 0.181, 0.9648], ["O", 0.3083, 0.137, 0.7367], ["O", 0.1753, 0.3589, 0.634], ["O", 0.6665, 0.0172, 0.6848], ["Mg", 0.0578, 0.8743, 0.8812], ["O", 0.4528, 0.236, 0.8479], ["O", 0.8426, 0.8409, 0.6842], ["O", 0.272, 0.6387, 0.7477], ["O", 0.651, 0.4908, 0.6814], ["Sm", 0.679, 0.619, 0.8792], ["O", 0.927, 0.3106, 0.9128], ["O", 0.178, 0.8371, 0.9579], ["O", 0.2802, 0.1194, 0.6753], ["O", 0.6816, 0.3218, 0.9594], ["Sm", 0.0126, 0.6739, 0.9341], ["O", 0.4784, 0.511, 0.8513], ["O", 0.7122, 0.6606, 0.8143], ["Mg", 0.8213, 0.4966, 0.6606], ["O", 0.52, 0.036, 0.6327], ["Mg", 0.3305, 0.5199, 0.6551], ["Sm", 0.0395, 0.2728, 0.8807], ["O", 0.7334, 0.9809, 0.9121], ["O", 0.9982, 0.9924, 0.6337], ["O", 0.9087, 0.8274, 0.7753], ["Sm", 0.252, 0.4261, 0.8208], ["O", 0.6089, 0.7572, 0.736], ["Sm", 0.8588, 0.9125, 0.8149], ["Sm", 0.7217, 0.1685, 0.9373], ["O", 0.4055, 0.3916, 0.7955], ["O", 0.1174, 0.465, 0.8589], ["O", 0.8423, 0.1803, 0.6323], ["O", 0.4906, 0.6905, 0.6811], ["O", 0.5489, 0.0961, 0.9025], ["Sm", 0.6637, 0.6674, 0.66], ["Mg", 0.3623, 0.3281, 0.8738], ["Mg", 0.6869, 0.1905, 0.6513], ["O", 0.2357, 0.3315, 0.905], ["O", 0.4354, 0.8098, 0.8863], ["Mg", 0.5436, 0.6862, 0.8289], ["O", 0.183, 0.3446, 0.9613], ["O", 0.8489, 0.0809, 0.7926], ["O", 0.7758, 0.4122, 0.797], ["O", 0.7894, 0.2164, 0.8565], ["O", 0.362, 0.8739, 0.7], ["O", 0.0303, 0.9244, 0.842], ["Sm", 0.643, 0.9837, 0.8727], ["Sm", 0.9239, 0.4265, 0.8345], ["Sm", 0.5875, 0.4299, 0.8186], ["Sm", 0.3807, 0.4983, 0.9353], ["Sm", 0.4684, 0.3263, 0.6618], ["O", 0.1931, 0.5518, 0.6844], ["Sm", 0.5527, 0.9119, 0.7229], ["O", 0.7609, 0.4796, 0.8539], ["O", 0.9831, 0.4975, 0.6315], ["Sm", 0.3367, 0.9979, 0.9285], ["O", 0.9765, 0.1833, 0.6881], ["O", 0.0734, 0.4164, 0.7976], ["Sm", 0.8293, 0.8267, 0.7302], ["O", 0.3209, 0.6719, 0.6322], ["O", 0.3497, 0.6545, 0.9577], ["Sm", 0.4719, 0.8545, 0.6572], ["Mg", 0.8177, 0.2033, 0.7103], ["O", 0.65, 0.3348, 0.6344], ["Sm", 0.5122, 0.8244, 0.9325], ["Mg", 0.0092, 0.1569, 0.7656], ["Sm", 0.1351, 0.9503, 0.7588], ["O", 0.061, 0.6962, 0.7615], ["O", 0.5079, 0.9945, 0.9582], ["Mg", 0.3148, 0.269, 0.7645], ["O", 0.263, 0.9368, 0.796], ["O", 0.9437, 0.2889, 0.7451], ["Mg", 0.0211, 0.3586, 0.9492], ["O", 0.8199, 0.6503, 0.9579], ["O", 0.5039, 0.4694, 0.9638], ["Sm", 0.0408, 0.8576, 0.6633], ["O", 0.1907, 0.0415, 0.904], ["O", 0.657, 0.8326, 0.9644], ["O", 0.6561, 0.8444, 0.6337], ["O", 0.9984, 0.0351, 0.7355], ["Sm", 0.6265, 0.2816, 0.8761], ["O", 0.1493, 0.1277, 0.7879], ["O", 0.573, 0.4139, 0.9028], ["Sm", 0.8433, 0.0144, 0.6585], ["Sm", 0.241, 0.6945, 0.8632], ["Sm", 0.8049, 0.8363, 0.9358], ["Mg", 0.6487, 0.4629, 0.9434], ["Sm", 0.7871, 0.2245, 0.776], ["O", 0.0077, 0.6516, 0.678], ["Sm", 0.2345, 0.7263, 0.7903], ["O", 0.9881, 0.9813, 0.9603], ["O", 0.8146, 0.3244, 0.6804], ["O", 0.8393, 0.6722, 0.6352], ["Sm", 0.1715, 0.1971, 0.705], ["Sm", 0.1597, 0.1531, 0.9392], ["O", 0.1138, 0.8776, 0.713], ["Mg", 0.3127, 0.0219, 0.7051], ["O", 0.1895, 0.2471, 0.8485], ["O", 0.2294, 0.3547, 0.7426], ["O", 0.5813, 0.6717, 0.9147], ["O", 0.1464, 0.7634, 0.8949], ["Mg", 0.144, 0.6562, 0.6486], ["O", 0.8818, 0.7503, 0.9013], ["O", 0.0706, 0.6567, 0.8249], ["Sm", 0.3881, 0.5623, 0.7181], ["O", 0.3427, 0.3973, 0.6871], ["O", 0.6912, 0.8517, 0.847], ["Sm", 0.0152, 0.3615, 0.6614]]}, "structure_after_r2scan": {"lattice_angstrom": [[9.567, 5.524, 0.0], [-9.567, 5.524, 0.0], [0.0, 0.0, 47.24]], "sites_fractional": [["Ga", 0.9906, 0.497, 0.5918], ["Ga", 0.1666, 0.8353, 0.5937], ["Ga", 0.9971, 0.9994, 0.5944], ["Ga", 0.1637, 0.3375, 0.5958], ["Ga", 0.3255, 0.6649, 0.5929], ["Ga", 0.3288, 0.1671, 0.5859], ["Ga", 0.4941, 0.5018, 0.5942], ["Ga", 0.6592, 0.8356, 0.5937], ["Ga", 0.502, 0.0108, 0.5932], ["Ga", 0.6652, 0.3375, 0.5945], ["Ga", 0.833, 0.6687, 0.5957], ["Ga", 0.8337, 0.1719, 0.5926], ["N", 0.1607, 0.6666, 0.5795], ["N", 0.3315, 0.0018, 0.5793], ["N", 0.1623, 0.1692, 0.5806], ["N", 0.3301, 0.5009, 0.5799], ["N", 0.4929, 0.8367, 0.5804], ["N", 0.4967, 0.3358, 0.5803], ["N", 0.6636, 0.6685, 0.5814], ["N", 0.8303, 0.0007, 0.5806], ["N", 0.6678, 0.1737, 0.5793], ["N", 0.8264, 0.5024, 0.5795], ["N", 0.9994, 0.8346, 0.5806], ["N", 0.0003, 0.3349, 0.5793], ["Ga", 0.1659, 0.6665, 0.5388], ["Ga", 0.333, 0.9981, 0.5379], ["Ga", 0.1636, 0.1673, 0.5385], ["Ga", 0.3326, 0.4999, 0.5391], ["Ga", 0.4991, 0.8335, 0.5392], ["Ga", 0.5021, 0.3358, 0.5384], ["Ga", 0.667, 0.6672, 0.5398], ["Ga", 0.8327, 0.9999, 0.5393], ["Ga", 0.6674, 0.168, 0.5387], ["Ga", 0.8325, 0.5008, 0.5389], ["Ga", 0.9994, 0.8327, 0.5395], ["Ga", 0.0004, 0.3337, 0.5387], ["N", 0.0, 0.5, 0.5254], ["N", 0.1667, 0.8333, 0.5254], ["N", 0.0, 0.0, 0.5254], ["N", 0.1667, 0.3333, 0.5254], ["N", 0.3333, 0.6667, 0.5254], ["N", 0.3333, 0.1667, 0.5254], ["N", 0.5, 0.5, 0.5254], ["N", 0.6667, 0.8333, 0.5254], ["N", 0.5, 0.0, 0.5254], ["N", 0.6667, 0.3333, 0.5254], ["N", 0.8333, 0.6667, 0.5254], ["N", 0.8333, 0.1667, 0.5254], ["Ga", 0.0, 0.5, 0.484], ["Ga", 0.1667, 0.8333, 0.484], ["Ga", 0.0, 0.0, 0.484], ["Ga", 0.1667, 0.3333, 0.484], ["Ga", 0.3333, 0.6667, 0.484], ["Ga", 0.3333, 0.1667, 0.484], ["Ga", 0.5, 0.5, 0.484], ["Ga", 0.6667, 0.8333, 0.484], ["Ga", 0.5, 0.0, 0.484], ["Ga", 0.6667, 0.3333, 0.484], ["Ga", 0.8333, 0.6667, 0.484], ["Ga", 0.8333, 0.1667, 0.484], ["N", 0.1667, 0.6667, 0.4704], ["N", 0.3333, 1.0, 0.4704], ["N", 0.1667, 0.1667, 0.4704], ["N", 0.3333, 0.5, 0.4704], ["N", 0.5, 0.8333, 0.4704], ["N", 0.5, 0.3333, 0.4704], ["N", 0.6667, 0.6667, 0.4704], ["N", 0.8333, 1.0, 0.4704], ["N", 0.6667, 0.1667, 0.4704], ["N", 0.8333, 0.5, 0.4704], ["N", 0.0, 0.8333, 0.4704], ["N", 1.0, 0.3333, 0.4704], ["Ga", 0.1667, 0.6667, 0.429], ["Ga", 0.3333, 1.0, 0.429], ["Ga", 0.1667, 0.1667, 0.429], ["Ga", 0.3333, 0.5, 0.429], ["Ga", 0.5, 0.8333, 0.429], ["Ga", 0.5, 0.3333, 0.429], ["Ga", 0.6667, 0.6667, 0.429], ["Ga", 0.8333, 1.0, 0.429], ["Ga", 0.6667, 0.1667, 0.429], ["Ga", 0.8333, 0.5, 0.429], ["Ga", 0.0, 0.8333, 0.429], ["Ga", 1.0, 0.3333, 0.429], ["N", 0.0, 0.5, 0.4155], ["N", 0.1667, 0.8333, 0.4155], ["N", 0.0, 0.0, 0.4155], ["N", 0.1667, 0.3333, 0.4155], ["N", 0.3333, 0.6667, 0.4155], ["N", 0.3333, 0.1667, 0.4155], ["N", 0.5, 0.5, 0.4155], ["N", 0.6667, 0.8333, 0.4155], ["N", 0.5, 0.0, 0.4155], ["N", 0.6667, 0.3333, 0.4155], ["N", 0.8333, 0.6667, 0.4155], ["N", 0.8333, 0.1667, 0.4155], ["Ga", 0.0, 0.5, 0.374], ["Ga", 0.1667, 0.8333, 0.374], ["Ga", 0.0, 0.0, 0.374], ["Ga", 0.1667, 0.3333, 0.374], ["Ga", 0.3333, 0.6667, 0.374], ["Ga", 0.3333, 0.1667, 0.374], ["Ga", 0.5, 0.5, 0.374], ["Ga", 0.6667, 0.8333, 0.374], ["Ga", 0.5, 0.0, 0.374], ["Ga", 0.6667, 0.3333, 0.374], ["Ga", 0.8333, 0.6667, 0.374], ["Ga", 0.8333, 0.1667, 0.374], ["N", 0.1667, 0.6667, 0.3605], ["N", 0.3333, 1.0, 0.3605], ["N", 0.1667, 0.1667, 0.3605], ["N", 0.3333, 0.5, 0.3605], ["N", 0.5, 0.8333, 0.3605], ["N", 0.5, 0.3333, 0.3605], ["N", 0.6667, 0.6667, 0.3605], ["N", 0.8333, 1.0, 0.3605], ["N", 0.6667, 0.1667, 0.3605], ["N", 0.8333, 0.5, 0.3605], ["N", 0.0, 0.8333, 0.3605], ["N", 1.0, 0.3333, 0.3605], ["H", 0.3333, 1.0, 0.3389], ["H", 0.1667, 0.1667, 0.3389], ["H", 0.3333, 0.5, 0.3389], ["H", 0.5, 0.8333, 0.3389], ["H", 0.6667, 0.6667, 0.3389], ["H", 0.6667, 0.1667, 0.3389], ["H", 0.8333, 0.5, 0.3389], ["H", 0.0, 0.8333, 0.3389], ["H", 1.0, 0.3333, 0.3389], ["Ga", 0.0029, 0.5028, 0.0031], ["Ga", 0.1709, 0.8314, 0.9973], ["Ga", 0.9995, 0.9939, 0.0008], ["Ga", 0.1739, 0.334, 0.0012], ["Ga", 0.3316, 0.6592, 0.0001], ["Ga", 0.3395, 0.1629, 0.9975], ["Ga", 0.5025, 0.4969, 0.0025], ["Ga", 0.6676, 0.8328, 0.0031], ["Ga", 0.5023, 0.0001, 0.0001], ["Ga", 0.6716, 0.3338, 0.0005], ["Ga", 0.8331, 0.6647, 0.9991], ["Ga", 0.8448, 0.1657, 0.0023], ["N", 0.1726, 0.6698, 0.014], ["N", 0.3344, 0.9974, 0.0127], ["N", 0.1709, 0.1634, 0.0123], ["N", 0.3371, 0.4988, 0.0149], ["N", 0.4971, 0.8304, 0.0137], ["N", 0.5013, 0.327, 0.0138], ["N", 0.6697, 0.6656, 0.0144], ["N", 0.8373, 0.9972, 0.0154], ["N", 0.6729, 0.1659, 0.0131], ["N", 0.834, 0.5011, 0.0144], ["N", 0.0032, 0.8281, 0.0127], ["N", 0.0084, 0.3363, 0.015], ["Ga", 0.1684, 0.6686, 0.0549], ["Ga", 0.3327, 0.9995, 0.0542], ["Ga", 0.1678, 0.1662, 0.0543], ["Ga", 0.3335, 0.5002, 0.0556], ["Ga", 0.4987, 0.8329, 0.0549], ["Ga", 0.4995, 0.3313, 0.0549], ["Ga", 0.6677, 0.6665, 0.0553], ["Ga", 0.8343, 0.9999, 0.0559], ["Ga", 0.6672, 0.1665, 0.0547], ["Ga", 0.8329, 0.5005, 0.0553], ["Ga", 0.0006, 0.8319, 0.0543], ["Ga", 0.0015, 0.334, 0.0556], ["N", 0.0, 0.5, 0.0685], ["N", 0.1667, 0.8333, 0.0685], ["N", 0.0, 0.0, 0.0685], ["N", 0.1667, 0.3333, 0.0685], ["N", 0.3333, 0.6667, 0.0685], ["N", 0.3333, 0.1667, 0.0685], ["N", 0.5, 0.5, 0.0685], ["N", 0.6667, 0.8333, 0.0685], ["N", 0.5, 0.0, 0.0685], ["N", 0.6667, 0.3333, 0.0685], ["N", 0.8333, 0.6667, 0.0685], ["N", 0.8333, 0.1667, 0.0685], ["Ga", 0.0, 0.5, 0.11], ["Ga", 0.1667, 0.8333, 0.11], ["Ga", 0.0, 0.0, 0.11], ["Ga", 0.1667, 0.3333, 0.11], ["Ga", 0.3333, 0.6667, 0.11], ["Ga", 0.3333, 0.1667, 0.11], ["Ga", 0.5, 0.5, 0.11], ["Ga", 0.6667, 0.8333, 0.11], ["Ga", 0.5, 0.0, 0.11], ["Ga", 0.6667, 0.3333, 0.11], ["Ga", 0.8333, 0.6667, 0.11], ["Ga", 0.8333, 0.1667, 0.11], ["N", 0.1667, 0.6667, 0.1235], ["N", 0.3333, 1.0, 0.1235], ["N", 0.1667, 0.1667, 0.1235], ["N", 0.3333, 0.5, 0.1235], ["N", 0.5, 0.8333, 0.1235], ["N", 0.5, 0.3333, 0.1235], ["N", 0.6667, 0.6667, 0.1235], ["N", 0.8333, 1.0, 0.1235], ["N", 0.6667, 0.1667, 0.1235], ["N", 0.8333, 0.5, 0.1235], ["N", 0.0, 0.8333, 0.1235], ["N", 1.0, 0.3333, 0.1235], ["Ga", 0.1667, 0.6667, 0.1649], ["Ga", 0.3333, 1.0, 0.1649], ["Ga", 0.1667, 0.1667, 0.1649], ["Ga", 0.3333, 0.5, 0.1649], ["Ga", 0.5, 0.8333, 0.1649], ["Ga", 0.5, 0.3333, 0.1649], ["Ga", 0.6667, 0.6667, 0.1649], ["Ga", 0.8333, 1.0, 0.1649], ["Ga", 0.6667, 0.1667, 0.1649], ["Ga", 0.8333, 0.5, 0.1649], ["Ga", 0.0, 0.8333, 0.1649], ["Ga", 1.0, 0.3333, 0.1649], ["N", 0.0, 0.5, 0.1785], ["N", 0.1667, 0.8333, 0.1785], ["N", 0.0, 0.0, 0.1785], ["N", 0.1667, 0.3333, 0.1785], ["N", 0.3333, 0.6667, 0.1785], ["N", 0.3333, 0.1667, 0.1785], ["N", 0.5, 0.5, 0.1785], ["N", 0.6667, 0.8333, 0.1785], ["N", 0.5, 0.0, 0.1785], ["N", 0.6667, 0.3333, 0.1785], ["N", 0.8333, 0.6667, 0.1785], ["N", 0.8333, 0.1667, 0.1785], ["Ga", 0.0, 0.5, 0.2199], ["Ga", 0.1667, 0.8333, 0.2199], ["Ga", 0.0, 0.0, 0.2199], ["Ga", 0.1667, 0.3333, 0.2199], ["Ga", 0.3333, 0.6667, 0.2199], ["Ga", 0.3333, 0.1667, 0.2199], ["Ga", 0.5, 0.5, 0.2199], ["Ga", 0.6667, 0.8333, 0.2199], ["Ga", 0.5, 0.0, 0.2199], ["Ga", 0.6667, 0.3333, 0.2199], ["Ga", 0.8333, 0.6667, 0.2199], ["Ga", 0.8333, 0.1667, 0.2199], ["N", 0.1667, 0.6667, 0.2335], ["N", 0.3333, 1.0, 0.2335], ["N", 0.1667, 0.1667, 0.2335], ["N", 0.3333, 0.5, 0.2335], ["N", 0.5, 0.8333, 0.2335], ["N", 0.5, 0.3333, 0.2335], ["N", 0.6667, 0.6667, 0.2335], ["N", 0.8333, 1.0, 0.2335], ["N", 0.6667, 0.1667, 0.2335], ["N", 0.8333, 0.5, 0.2335], ["N", 0.0, 0.8333, 0.2335], ["N", 1.0, 0.3333, 0.2335], ["H", 0.3333, 1.0, 0.2551], ["H", 0.1667, 0.1667, 0.2551], ["H", 0.3333, 0.5, 0.2551], ["H", 0.5, 0.8333, 0.2551], ["H", 0.6667, 0.6667, 0.2551], ["H", 0.6667, 0.1667, 0.2551], ["H", 0.8333, 0.5, 0.2551], ["H", 0.0, 0.8333, 0.2551], ["H", 1.0, 0.3333, 0.2551], ["Sm", 0.2085, 0.0631, 0.8298], ["O", 0.339, 0.6592, 0.8237], ["O", 0.0106, 0.5102, 0.965], ["O", 0.4727, 0.4879, 0.6332], ["Mg", 0.0993, 0.4364, 0.7555], ["Sm", 0.8953, 0.6645, 0.8052], ["O", 0.6317, 0.103, 0.7388], ["O", 0.3319, 0.1414, 0.9579], ["Sm", 0.1238, 0.6809, 0.7157], ["O", 0.1909, 0.8383, 0.6323], ["O", 0.8821, 0.1797, 0.9644], ["O", 0.297, 0.1349, 0.7385], ["O", 0.1649, 0.3479, 0.634], ["O", 0.648, 0.0177, 0.6828], ["Mg", 0.0372, 0.8539, 0.8806], ["O", 0.431, 0.2293, 0.8502], ["O", 0.8397, 0.8412, 0.6845], ["O", 0.256, 0.6292, 0.7488], ["O", 0.6438, 0.4855, 0.6826], ["Sm", 0.671, 0.6339, 0.8751], ["O", 0.9268, 0.3559, 0.9149], ["O", 0.1739, 0.8222, 0.9575], ["O", 0.2664, 0.0982, 0.676], ["O", 0.6842, 0.3426, 0.9614], ["Sm", 0.9937, 0.6458, 0.934], ["O", 0.4426, 0.4938, 0.8517], ["O", 0.6851, 0.6515, 0.8184], ["Mg", 0.8122, 0.4943, 0.659], ["O", 0.512, 0.0448, 0.6311], ["Mg", 0.3216, 0.5083, 0.6546], ["Sm", 0.9953, 0.2451, 0.8845], ["O", 0.8132, 0.0325, 0.9051], ["O", 0.9988, 0.9958, 0.6328], ["O", 0.8869, 0.8275, 0.7794], ["Sm", 0.2216, 0.4027, 0.8203], ["O", 0.598, 0.7366, 0.737], ["Sm", 0.8377, 0.9244, 0.8158], ["Sm", 0.7187, 0.1884, 0.9403], ["O", 0.3945, 0.4056, 0.7922], ["O", 0.0964, 0.4425, 0.8585], ["O", 0.8353, 0.1835, 0.6311], ["O", 0.4808, 0.6941, 0.682], ["O", 0.5526, 0.1025, 0.9048], ["Sm", 0.6544, 0.6645, 0.6601], ["Mg", 0.3267, 0.3112, 0.873], ["Mg", 0.6807, 0.1908, 0.6498], ["O", 0.2171, 0.3254, 0.9047], ["O", 0.41, 0.8267, 0.8941], ["Mg", 0.5161, 0.6684, 0.8277], ["O", 0.1875, 0.3438, 0.9616], ["O", 0.8371, 0.0993, 0.7925], ["O", 0.7554, 0.4155, 0.7967], ["O", 0.7723, 0.2087, 0.8588], ["O", 0.343, 0.8651, 0.7011], ["O", 0.9931, 0.8817, 0.8408], ["Sm", 0.6335, 0.9781, 0.8769], ["Sm", 0.9072, 0.4129, 0.834], ["Sm", 0.5638, 0.4145, 0.8174], ["Sm", 0.3847, 0.4985, 0.9315], ["Sm", 0.4604, 0.3115, 0.6616], ["O", 0.1909, 0.5403, 0.6885], ["Sm", 0.54, 0.8936, 0.7214], ["O", 0.7533, 0.4841, 0.8531], ["O", 0.9712, 0.4924, 0.6299], ["Sm", 0.3176, 0.9674, 0.922], ["O", 0.9532, 0.175, 0.6892], ["O", 0.0564, 0.4248, 0.7959], ["Sm", 0.8185, 0.798, 0.731], ["O", 0.3016, 0.6528, 0.6319], ["O", 0.3332, 0.6369, 0.9606], ["Sm", 0.4451, 0.8537, 0.6558], ["Mg", 0.792, 0.1964, 0.7088], ["O", 0.6507, 0.3401, 0.633], ["Sm", 0.4879, 0.8187, 0.9396], ["Mg", 0.9928, 0.1597, 0.7645], ["Sm", 0.1173, 0.943, 0.7615], ["O", 0.038, 0.6943, 0.7642], ["O", 0.5098, 0.0079, 0.9608], ["Mg", 0.2923, 0.2633, 0.7654], ["O", 0.2557, 0.9349, 0.7977], ["O", 0.9182, 0.2945, 0.7427], ["Mg", 0.0286, 0.3629, 0.9503], ["O", 0.8185, 0.6556, 0.959], ["O", 0.5039, 0.4823, 0.9644], ["Sm", 0.0476, 0.8663, 0.6634], ["O", 0.1825, 0.0366, 0.8986], ["O", 0.6636, 0.8435, 0.9649], ["O", 0.6368, 0.8382, 0.6324], ["O", 0.9711, 0.021, 0.7374], ["Sm", 0.6149, 0.2916, 0.879], ["O", 0.1323, 0.1297, 0.791], ["O", 0.5644, 0.4334, 0.9054], ["Sm", 0.8298, 0.0095, 0.6569], ["Sm", 0.2272, 0.6731, 0.8656], ["Sm", 0.8106, 0.8505, 0.9337], ["Mg", 0.6497, 0.4789, 0.9447], ["Sm", 0.7564, 0.2286, 0.7738], ["O", 0.0047, 0.6444, 0.6761], ["Sm", 0.2193, 0.7145, 0.7918], ["O", 0.9901, 0.9763, 0.962], ["O", 0.7974, 0.3229, 0.6796], ["O", 0.8363, 0.6717, 0.6345], ["Sm", 0.1475, 0.1774, 0.705], ["Sm", 0.1597, 0.1479, 0.9389], ["O", 0.0998, 0.8754, 0.7144], ["Mg", 0.3055, 0.0178, 0.7082], ["O", 0.1508, 0.2193, 0.8496], ["O", 0.1878, 0.329, 0.744], ["O", 0.5813, 0.7079, 0.9115], ["O", 0.1355, 0.7614, 0.896], ["Mg", 0.1287, 0.6523, 0.645], ["O", 0.8677, 0.734, 0.9012], ["O", 0.0702, 0.6562, 0.8303], ["Sm", 0.3717, 0.5488, 0.7185], ["O", 0.3298, 0.3827, 0.6868], ["O", 0.6562, 0.8367, 0.8469], ["Sm", 0.0098, 0.3656, 0.6632]]}, "definitions": "The barrier for holes is the channel's valence edge less the insulator's, and that for electrons is the insulator's conduction edge less the channel's. By our own rule, the glass's valence edge passes over one filled level for every 20 anions, which in oxides usually puts it 0.2 to 0.7 eV under the highest, and with nitrogen can put it further. Its conduction edge passes over up to as many empty levels that are spread over fewer than ten atoms.", "run_times": ["r²SCAN and HSE06 on the channel's crystal in our DFT code (4 atoms): 11 s on 16 vCPUs (Intel Xeon).", "melt, quench and vibrations of the glass with PET-MAD, 6 runs (101 atoms): 1,497 to 2,161 s each on 4 vCPUs (AMD EPYC).", "r²SCAN relaxation of the glass in our DFT code, 6 runs (101 atoms): 133 to 347 s each on 16 vCPUs (Intel Xeon).", "levels of the glass in our DFT code, once with HSE06 and twice with dielectric-dependent PBE0, 6 runs (101 atoms): 343 to 809 s each on 16 vCPUs (Intel Xeon).", "melt and quench of the insulator on the channel with PET-MAD, 10 runs (285 atoms): 1,226 to 1,801 s each on 16 vCPUs (AMD EPYC, Intel Xeon).", "r²SCAN relaxation of the stack in our DFT code, 10 runs (375 atoms): 490 to 1,207 s each on 16 vCPUs (Intel Xeon)."]}